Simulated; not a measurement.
{"formula": "Sm2CF2", "space_group": "P-3m1", "property": "Bader charges", "method": {"name": "r²SCAN, with Bader's analysis of the density", "program": "our DFT code", "known_error": "In our tests on ten compounds of lanthanides with 4f in the core, our DFT code's charge on the lanthanide was 0.03 to 0.08 e higher than VASP's, and no other element's differed by more."}, "notes": ["A Bader charge is not an oxidation state: in a salt it's usually smaller, and in an alloy it also counts how the atoms share the space.", "Our own script averages the atoms' charges, and gives any maximum of the density on a bond between two like atoms of a non-metal or metalloid to those atoms.", "The remaining notes are on the crystal's structure and ground state.", "Sm is calculated as trivalent, with its 4f electrons held in the core, so their moment and levels are left out. Its PAW file is pslibrary's, regenerated with an added f projector that was set by agreement with VASP.", "Sm's empty 4f level may really lie below the conduction band, and narrow the gap. Sm is really divalent in salts such as its diiodide, but is held trivalent here. So this crystal may really lie above a mixture that holds Sm²⁺.", "The gap in r²SCAN is typically 20 to 30% too narrow, by our tests."], "values": {"mean_charges_e": {"Sm": 1.93, "C": -2.16, "F": -0.85}, "mean_basin_volumes_Å3": {"Sm": 16.7, "C": 20.2, "F": 13.1}}, "structure": {"cell": {"a": 3.772, "c": 6.467}, "sites": [["Sm", "2d", "1/3", "2/3", 0.2173], ["C", "1a", 0, 0, 0], ["F", "2d", "1/3", "2/3", 0.6107]], "relaxed_in": "r²SCAN", "starting_structure": "a calculated one from the Open Quantum Materials Database"}, "ground_state": {"method": "r²SCAN", "program": "our DFT code", "energy_above_hull_meV_per_atom": 0, "magnetic_order_without_4f_moments": "none"}, "run_times": {"this_property": ["Our DFT code, r²SCAN single point with Bader charges (5 atoms, 576 k-points): 12 s on 4 vCPUs (Intel Xeon)."]}}